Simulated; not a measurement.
{"formula": "Ca2MnIr4P3", "space_group": "P-4m2", "property": "magnetic ground state among collinear orders", "method": {"name": "r²SCAN", "program": "dft", "known_error": "On metals of V to Ni other than oxides and halides in our tests, it told rightly whether a magnet has a net moment or is an antiferromagnet in 82 of 96, made strong magnets' net moments 14% too large on average, and gave moments to 13 of 22 that have no magnetic order. Its competing phases and elements may have used any of our builds. Put on one zero, their energies agreed within 0.13 meV per atom in nine of ten, but about one magnetic run in fifty ended in another state."}, "notes": ["The moments are spins alone, and a site's is that within a sphere whose radius is about 0.4 of its atom's shortest bond.", "The values with spin–orbit coupling rest on a further run, with no atom moved and the spins started along c. All the others leave it out.", "Plain r²SCAN's moments in the antiferromagnetic metals that we tested were about right where the measured ones are large, but 1 to 2 μB too high where those are about 2 μB or less. Plain r²SCAN also gives moments, small or large, to many metals that have no magnetic order."], "caution": "Some of these results are doubtful; see the notes after them.", "values": {"magnetic_order": "antiferromagnetic", "kind_of_order_is_decided_in_this_method": true, "net_moment_μB_per_formula_unit": 0.0, "site_moments_μB": {"Mn": [3.34, -3.34]}, "with_spin_orbit": {"sizes_of_spin_moments_μB": {"Mn": 3.32}}, "without_it_on_the_same_k_points": {"sizes_of_spin_moments_μB": {"Mn": 3.34}}, "list_of_orders": [{"order": "the ground state's order (spins opposed in all of the Mn–Mn pairs at 4.03 Å and all at 10.04 Å)", "energy_meV_per_magnetic_atom": -286}, {"order": "spins opposed in all of the Mn–Mn pairs at 4.03 Å and half at 10.04 Å", "energy_meV_per_magnetic_atom": -261}, {"order": "spins opposed in all of the Mn–Mn pairs at 4.03 Å and none at 10.04 Å", "energy_meV_per_magnetic_atom": -235}, {"order": "spins opposed in half of the Mn–Mn pairs at 4.03 Å and none at 10.04 Å", "energy_meV_per_magnetic_atom": -132}, {"order": "parallel spins", "energy_meV_per_magnetic_atom": 0}]}, "structure": {"cell": {"a": 4.061, "c": 9.846}, "sites": [["Ca", "2g", 0, 0.5, 0.2485], ["Mn", "1a", 0, 0, 0], ["Ir", "1c", 0.5, 0.5, 0.5], ["Ir", "1d", 0, 0, 0.5], ["Ir", "2g", 0, 0.5, 0.8651], ["P", "1b", 0.5, 0.5, 0], ["P", "2g", 0, 0.5, 0.6348]], "relaxed_in": "r²SCAN", "starting_structure": "a calculated one from the Alexandria database"}, "ground_state": {"method": "r²SCAN", "program": "dft", "energy_above_hull_meV_per_atom": 64}, "notes_on_the_results": {"notes": ["By their coarse meshes of k-points, the list's energies can be several meV off.", "Spins are opposed in all of the Mn–Mn pairs at 4.06 Å and in none at 5.74 Å. The spins form alternating (111) layers, 2.8 Å apart.", "This is the lowest state found from seven collinear starts. The list's distances and energies, per Mn, are from rougher runs with fewer k-points, on the structure relaxed from parallel spins. With the two compared states relaxed and with the full k-points, this state lies 339 meV per Mn below parallel spins. The list leaves out further states, from −116 up."]}}